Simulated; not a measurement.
{"series": "Ions by the loss of Cl from MoCl₄₋ₙBrₙ, in the gas", "what_changes": "the number of Cl ligands that Br replaces, n", "about": "These values are gathered from the members' own records, and the series may have further members that aren't given here. A pair of members is compared in the methods that have both. The methods disagree on it if two put it in opposite orders, each by more than any stated margin, and it's otherwise too close to tell if one is within that margin. Signs are counted likewise. A percentage is null where the mean size is within the margin. Agreement between methods doesn't show that they're right.", "quantities": [{"quantity": "the threshold at 0 K of dissociative attachment, with the electron on what is lost, in eV", "methods_and_checks": ["A threshold is the least energy that an electron has to bring for the parts at rest, with no barrier or resonance calculated, and a negative one means that the step gives out energy. Single points in PySCF, in a triple-zeta basis with diffuse functions (quadruple zeta for CCSD(T)), on ωB97X-D3(BJ) structures, with a shared spin–orbit shift and, unless the value is vertical, zero-point energy. A member may never have been made. Each ion has the lowest form that any start reached. Other isomers weren't searched for, and may lie lower. Thresholds of attachment aren't checked against measurements."], "members": [{"member": "e⁻ + MoCl4 → MoCl3 + Cl⁻", "ωB97M-V": -0.28, "PBE0-D3(BJ)": -0.1, "r²SCAN-D4": 0.08, "B2GP-PLYP-D3(BJ)": -0.02, "CCSD(T)": -0.19}, {"member": "e⁻ + MoCl3Br → MoCl2Br + Cl⁻", "ωB97M-V": -0.27, "PBE0-D3(BJ)": -0.08, "r²SCAN-D4": 0.1, "B2GP-PLYP-D3(BJ)": 0.02, "CCSD(T)": -0.16}, {"member": "e⁻ + MoCl2Br2 → MoClBr2 + Cl⁻", "ωB97M-V": -0.26, "PBE0-D3(BJ)": -0.06, "r²SCAN-D4": 0.12, "B2GP-PLYP-D3(BJ)": 0.05, "CCSD(T)": -0.14}, {"member": "e⁻ + MoClBr3 → MoBr3 + Cl⁻", "ωB97M-V": -0.25, "PBE0-D3(BJ)": -0.05, "r²SCAN-D4": 0.13, "B2GP-PLYP-D3(BJ)": 0.08, "CCSD(T)": -0.12}], "agreement": {"margin": 0.05, "all methods": {"on_each_member's_sign": {"agree": 0, "disagree": 4}, "on_each_pair's_order": {"agree": 0, "disagree": 0, "too_close_to_tell": 6}}, "PBE0-D3(BJ) against ωB97M-V": {"on_each_member's_sign": {"agree": 3, "disagree": 0, "too_close_to_tell": 1}, "on_each_pair's_order": {"agree": 0, "disagree": 0, "too_close_to_tell": 6}, "mean_difference": 0.193, "mean_absolute_difference_as_percent_of_the_mean_size": 72.6, "mean_absolute_difference_in_changes_between_members_as_percent_of_their_mean_size": null}, "r²SCAN-D4 against ωB97M-V": {"on_each_member's_sign": {"agree": 0, "disagree": 4}, "on_each_pair's_order": {"agree": 0, "disagree": 0, "too_close_to_tell": 6}, "mean_difference": 0.372, "mean_absolute_difference_as_percent_of_the_mean_size": 140.6, "mean_absolute_difference_in_changes_between_members_as_percent_of_their_mean_size": null}, "B2GP-PLYP-D3(BJ) against ωB97M-V": {"on_each_member's_sign": {"agree": 0, "disagree": 1, "too_close_to_tell": 3}, "on_each_pair's_order": {"agree": 0, "disagree": 0, "too_close_to_tell": 6}, "mean_difference": 0.297, "mean_absolute_difference_as_percent_of_the_mean_size": 112.3, "mean_absolute_difference_in_changes_between_members_as_percent_of_their_mean_size": null}, "CCSD(T) against ωB97M-V": {"on_each_member's_sign": {"agree": 4, "disagree": 0}, "on_each_pair's_order": {"agree": 0, "disagree": 0, "too_close_to_tell": 6}, "mean_difference": 0.113, "mean_absolute_difference_as_percent_of_the_mean_size": 42.5, "mean_absolute_difference_in_changes_between_members_as_percent_of_their_mean_size": null}}}, {"quantity": "the threshold at 0 K of dissociative ionisation, in eV", "methods_and_checks": ["A threshold is the least energy that an electron has to bring for the parts at rest, with no barrier or resonance calculated, and a negative one means that the step gives out energy. Single points in PySCF, in a triple-zeta basis with diffuse functions (quadruple zeta for CCSD(T)), on ωB97X-D3(BJ) structures, with a shared spin–orbit shift and, unless the value is vertical, zero-point energy. A member may never have been made. Each ion has the lowest form that any start reached. Other isomers weren't searched for, and may lie lower. The check that follows covers only the members that are marked as within it. On 16 measured thresholds of dissociative ionisation (of halomethanes, three hydrides and three carbonyls), ωB97M-V is off by a mean of 0.25 eV (2.1%), which passes the limit of 3% that was set beforehand, as do its trends."], "members": [{"member": "e⁻ + MoCl4 → MoCl3⁺ + Cl + 2 e⁻", "ωB97M-V": 12.41, "PBE0-D3(BJ)": 12.4, "r²SCAN-D4": 12.43, "B2GP-PLYP-D3(BJ)": 12.34, "CCSD(T)": 12.32}, {"member": "e⁻ + MoCl3Br → MoCl2Br⁺ + Cl + 2 e⁻", "ωB97M-V": 12.32, "PBE0-D3(BJ)": 12.3, "r²SCAN-D4": 12.33, "B2GP-PLYP-D3(BJ)": 12.24, "CCSD(T)": 12.22}, {"member": "e⁻ + MoCl2Br2 → MoClBr2⁺ + Cl + 2 e⁻", "ωB97M-V": 12.24, "PBE0-D3(BJ)": 12.2, "r²SCAN-D4": 12.23, "B2GP-PLYP-D3(BJ)": 12.14, "CCSD(T)": 12.12}, {"member": "e⁻ + MoClBr3 → MoBr3⁺ + Cl + 2 e⁻", "ωB97M-V": 12.18, "PBE0-D3(BJ)": 12.11, "r²SCAN-D4": 12.13, "B2GP-PLYP-D3(BJ)": 12.04, "CCSD(T)": 12.04}], "agreement": {"margin": 0.05, "all methods": {"on_each_member's_sign": {"agree": 4, "disagree": 0}, "on_each_pair's_order": {"agree": 6, "disagree": 0}}, "PBE0-D3(BJ) against ωB97M-V": {"on_each_member's_sign": {"agree": 4, "disagree": 0}, "on_each_pair's_order": {"agree": 6, "disagree": 0}, "mean_difference": -0.035, "mean_absolute_difference_as_percent_of_the_mean_size": 0.3, "mean_absolute_difference_in_changes_between_members_as_percent_of_their_mean_size": 26.0}, "r²SCAN-D4 against ωB97M-V": {"on_each_member's_sign": {"agree": 4, "disagree": 0}, "on_each_pair's_order": {"agree": 6, "disagree": 0}, "mean_difference": -0.0075, "mean_absolute_difference_as_percent_of_the_mean_size": 0.2, "mean_absolute_difference_in_changes_between_members_as_percent_of_their_mean_size": 29.9}, "B2GP-PLYP-D3(BJ) against ωB97M-V": {"on_each_member's_sign": {"agree": 4, "disagree": 0}, "on_each_pair's_order": {"agree": 6, "disagree": 0}, "mean_difference": -0.0975, "mean_absolute_difference_as_percent_of_the_mean_size": 0.8, "mean_absolute_difference_in_changes_between_members_as_percent_of_their_mean_size": 29.9}, "CCSD(T) against ωB97M-V": {"on_each_member's_sign": {"agree": 4, "disagree": 0}, "on_each_pair's_order": {"agree": 6, "disagree": 0}, "mean_difference": -0.113, "mean_absolute_difference_as_percent_of_the_mean_size": 0.9, "mean_absolute_difference_in_changes_between_members_as_percent_of_their_mean_size": 22.1}}}, {"quantity": "the threshold at 0 K of dissociative attachment, with the electron on what remains, in eV", "methods_and_checks": ["A threshold is the least energy that an electron has to bring for the parts at rest, with no barrier or resonance calculated, and a negative one means that the step gives out energy. Single points in PySCF, in a triple-zeta basis with diffuse functions (quadruple zeta for CCSD(T)), on ωB97X-D3(BJ) structures, with a shared spin–orbit shift and, unless the value is vertical, zero-point energy. A member may never have been made. Each ion has the lowest form that any start reached. Other isomers weren't searched for, and may lie lower. Thresholds of attachment aren't checked against measurements."], "members": [{"member": "e⁻ + MoCl4 → MoCl3⁻ + Cl", "ωB97M-V": 0.78, "PBE0-D3(BJ)": 1.03, "r²SCAN-D4": 1.35, "B2GP-PLYP-D3(BJ)": 1.09, "CCSD(T)": 0.85}, {"member": "e⁻ + MoCl3Br → MoCl2Br⁻ + Cl", "note": "CCSD(T) is unsure, since its triples move it by 0.62 eV for this value.", "ωB97M-V": 0.7, "PBE0-D3(BJ)": 0.96, "r²SCAN-D4": 1.28, "B2GP-PLYP-D3(BJ)": 1.06, "CCSD(T)": 0.78}, {"member": "e⁻ + MoCl2Br2 → MoClBr2⁻ + Cl", "note": "CCSD(T) is unsure, since its triples move it by 0.63 eV for this value.", "ωB97M-V": 0.63, "PBE0-D3(BJ)": 0.91, "r²SCAN-D4": 1.23, "B2GP-PLYP-D3(BJ)": 1.03, "CCSD(T)": 0.73}, {"member": "e⁻ + MoClBr3 → MoBr3⁻ + Cl", "note": "CCSD(T) is unsure, since its triples move it by 0.65 eV for this value.", "ωB97M-V": 0.55, "PBE0-D3(BJ)": 0.84, "r²SCAN-D4": 1.17, "B2GP-PLYP-D3(BJ)": 1.0, "CCSD(T)": 0.67}], "agreement": {"margin": 0.05, "all methods": {"on_each_member's_sign": {"agree": 4, "disagree": 0}, "on_each_pair's_order": {"agree": 3, "disagree": 0, "too_close_to_tell": 3}}, "PBE0-D3(BJ) against ωB97M-V": {"on_each_member's_sign": {"agree": 4, "disagree": 0}, "on_each_pair's_order": {"agree": 5, "disagree": 0, "too_close_to_tell": 1}, "mean_difference": 0.27, "mean_absolute_difference_as_percent_of_the_mean_size": 40.6, "mean_absolute_difference_in_changes_between_members_as_percent_of_their_mean_size": 18.4}, "r²SCAN-D4 against ωB97M-V": {"on_each_member's_sign": {"agree": 4, "disagree": 0}, "on_each_pair's_order": {"agree": 5, "disagree": 0, "too_close_to_tell": 1}, "mean_difference": 0.593, "mean_absolute_difference_as_percent_of_the_mean_size": 89.1, "mean_absolute_difference_in_changes_between_members_as_percent_of_their_mean_size": 22.4}, "B2GP-PLYP-D3(BJ) against ωB97M-V": {"on_each_member's_sign": {"agree": 4, "disagree": 0}, "on_each_pair's_order": {"agree": 3, "disagree": 0, "too_close_to_tell": 3}, "mean_difference": 0.38, "mean_absolute_difference_as_percent_of_the_mean_size": 57.1, "mean_absolute_difference_in_changes_between_members_as_percent_of_their_mean_size": 60.5}, "CCSD(T) against ωB97M-V": {"on_each_member's_sign": {"agree": 4, "disagree": 0}, "on_each_pair's_order": {"agree": 5, "disagree": 0, "too_close_to_tell": 1}, "mean_difference": 0.0925, "mean_absolute_difference_as_percent_of_the_mean_size": 13.9, "mean_absolute_difference_in_changes_between_members_as_percent_of_their_mean_size": 22.4}}}]}